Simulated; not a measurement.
{"formula": "Sr3Ca2Ag4", "space_group": "C2/m", "property": "optical response and colour of a metal", "method": {"name": "r²SCAN", "program": "dft", "known_error": "In our tests on 21 metals, its reflectance near 633 nm missed the measured one by 4 percentage points in the median, but by 19 to 28 in copper, TiN and AuAl₂, and in an earlier test by 38 in VN."}, "notes": ["The spectrum is that of independent particles, without local fields or spin–orbit coupling. The free electrons' damping isn't calculated, but taken as 0.1 eV. The transitions between bands are smeared by 0.1 eV, and their lifetimes, which would smooth peaks and dips, are left out.", "A reflectance is a flat surface's at normal incidence, and the colour is that of its mirror reflection in daylight. They and ε are means over polarisations. The film is free-standing and has that mean ε, and the sunlight is AM1.5G. The sphere is far smaller than the wavelength, and a value for a range is a mean over photon energy.", "r²SCAN puts the filled d bands of Ag too high, so any transitions from them begin too low, in a true metal by some tenths of an eV.", "The lowest plasmon is taken as the first energy at which ε₁ rises through zero with an ε₂ under 2, or under 5 if that zero is sharp. The strongest peak of energy loss can lie far higher."], "values": {"unscreened_plasma_energy_of_free_electrons_eV": 3.42, "least_unscreened_plasma_energy_over_polarisations_eV": 2.71, "polarisation_of_plasmon_and_onset": "in the direction in which the crystal conducts best", "lowest_plasmon_eV": 4.18, "interband_onset_eV": null, "width_of_clear_window_above_plasmon_eV": 0.0, "reflectance_percent": {"450 nm": 64, "550 nm": 66, "633 nm": 69, "650 nm": 70}, "permittivity_at_633_nm": {"ε1": -8.7, "ε2": 7.3}, "interband_ε2": {"0.5 eV": 75, "0.75 eV": 41, "1 eV": 28, "1.25 eV": 17, "1.5 eV": 13, "2 eV": 7.1, "3 eV": 2.6, "5 eV": 2.7}, "plasmonic_quality_−ε1/ε2_at_633_nm": 1.2, "colour_CIELAB": {"L*": 85, "a*": 1, "b*": 2, "C*": 2}, "sunlight_absorbed_by_an_opaque_piece_percent": 29, "daylight_through_a_10_nm_film_percent": 49, "width_of_hyperbolic_range_eV": 0.0, "absorption_of_a_small_sphere_in_water_um2_per_um3": {"400 to 700 nm": 55, "700 to 1350 nm": 5.5}, "mean_interband_ε2_from_800_to_2500_nm": 31}, "structure": {"cell": {"a": 11.823, "b": 4.651, "c": 10.635, "beta": 96.18}, "sites": [["Sr", "2a", 0, 0, 0], ["Sr", "4i", 0.3731, 0, 0.6146], ["Ca", "4i", 0.3244, 0, 0.2166], ["Ag", "4i", 0.0821, 0, 0.6065], ["Ag", "4i", 0.2907, 0, 0.9308]], "relaxed_in": "r²SCAN", "starting_structure": "a calculated one from the Alexandria database"}, "ground_state": {"method": "r²SCAN", "program": "dft", "energy_above_hull_meV_per_atom": 69, "magnetic_order": "none"}, "notes_on_the_results": {"notes": ["The free electrons' plasma energy is 3.42 eV (3.9 along b, 3.6 at 19° from c and 2.7 at 13° from a). The plasmon is given for light polarised in the direction in which the crystal conducts best. With the transitions between bands, the lowest plasmon lies at 4.18 eV, where that polarisation's ε₁ rises through zero and ε₂, with the free electrons' part, is 1.8.", "Up to 8 eV, the mean ε₂ of the transitions between bands has a local peak of 3.0 at 5.7 eV. For light polarised in the direction in which the crystal conducts best, the ε₂ of the transitions between bands is already over 1 at 0.3 eV, the lowest energy that is looked at, so no onset is given. It is over 1 at the plasmon, so no clear window, in which it would stay under 1, opens there.", "At 633 nm, depending on the polarisation, the reflectance runs from 67 to 71%, a contrast of 5 points by the unrounded values.", "Between 0.5 and 5 eV, a small sphere of it in water absorbs with its most prominent peak at 3.13 eV, where its cross-section for each volume is 136 μm² per μm³ and ε is −3.0 + 2.1i for the polarisation that absorbs most. The sphere's plasmon needs ε₁ near −3.5 and a small ε₂.", "From 5.90 eV to 6.62 eV, ε₁ is negative for one polarisation and positive for another, and that is the widest of several such stretches. But to count as hyperbolic it has to be larger in size than ε₂ in both, and no such range is 0.05 eV wide. Within that stretch it comes nearest at 6.27 eV, where ε is −0.39 + 3.0i at 24° from c and 0.34 + 2.6i at 18° from a."]}, "run_times": {"this_property": ["r²SCAN single point with independent-particle optics (9 atoms, 240 k-points, 168 bands, k·p interpolation between the k-points): 65 s on 16 vCPUs (AMD EPYC)."]}}